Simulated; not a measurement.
{"formula": "CuC2NH2Br", "space_group": "P-1", "property": "Seebeck coefficient against doping and temperature", "of": {"carriers": "electrons"}, "method": {"name": "Boltzmann equation at a constant relaxation time, on HSE06's bands with spin–orbit coupling, as our own script fitted them to its levels and r²SCAN's", "program": "The DFT code and BoltzTraP2 26.3.1", "known_error": "In our only tests with gaps over 1 eV in r²SCAN, on three oxides and TiCoSb, whose gaps reach 2.2 eV, it fell short of all 14 measured coefficients, typically by a third."}, "notes": ["BoltzTraP2 interpolated the bands from 619 k-points that symmetry leaves distinct, and misses further points near the edges by about 2 meV.", "Each mass is that of one parabolic band with as many electrons and the same conductivity or Seebeck coefficient.", "While one sign of carrier conducts, the coefficient depends on how the relaxation time changes with energy, and not on its length. The second set of values has scattering in proportion to the density of states, which in doped crystals missed measurements by more, nearly always falling short, and sometimes had the wrong sign.", "The highest power factor is sought among the dopings of 10¹⁷ to 10²¹ per cm³ that give the coefficient the carriers' own sign, and leave the Fermi level within 0.5 eV of the gap.", "Doping only moves the Fermi level in the static crystal's bands, which is crude at 10²¹ per cm³. Phonon drag and polarons are left out, and whether the crystal can be so doped or so heated isn't calculated.", "The remaining notes are on the crystal's structure and ground state.", "r²SCAN binds monovalent Cu in halides too weakly against divalent Cu and the metal, by 0.3 to 0.5 eV for each Cu atom in our tests against measurement. So it makes the real CuCl, CuBr and CuI unstable, and halides with less Cu too stable.", "r²SCAN+rVV10 puts Cu's and Ag's filled d levels too high, so such a compound's gap is typically 0.6 to 1.1 eV too narrow, and can close."], "caution": "Some of these results are doubtful; see the notes after them.", "values": {"net_doping_per_cm3": [1e+18, 1e+19, 1e+20, 1e+21], "seebeck_coefficient_microvolt_per_K": {"300 K": [-681, -483, -285, -92], "600 K": [-733, -535, -336, -136], "900 K": [-757, -558, -360, -157]}, "seebeck_coefficient_with_scattering_by_density_of_states_microvolt_per_K": {"300 K": [-670, -471, -273, -79], "600 K": [-716, -518, -319, -116], "900 K": [-740, -541, -342, -139]}, "seebeck_coefficient_by_axis_microvolt_per_K": {"best conducting": {"300 K": [-678, -480, -281, -87], "600 K": [-726, -528, -329, -128], "900 K": [-748, -550, -351, -148]}, "second": {"300 K": [-688, -489, -291, -102], "600 K": [-748, -550, -352, -155], "900 K": [-775, -576, -378, -176]}, "third": {"300 K": [-730, -532, -333, -135], "600 K": [-786, -588, -389, -186], "900 K": [-803, -604, -405, -201]}}, "conductivity_over_relaxation_time_1e18_per_ohm_m_s": {"300 K": [0.0091, 0.091, 0.91, 8.3], "600 K": [0.0077, 0.077, 0.77, 6.9], "900 K": [0.0063, 0.063, 0.62, 5.5]}, "conductivity_over_relaxation_time_by_axis_1e18_per_ohm_m_s": {"best conducting": {"300 K": [0.021, 0.21, 2.1, 19], "600 K": [0.018, 0.18, 1.7, 15], "900 K": [0.014, 0.14, 1.4, 12]}, "second": {"300 K": [0.0053, 0.053, 0.52, 5.1], "600 K": [0.0049, 0.049, 0.48, 4.6], "900 K": [0.0043, 0.043, 0.42, 4.0]}, "third": {"300 K": [0.00064, 0.0064, 0.066, 0.85], "600 K": [0.00083, 0.0083, 0.084, 0.91], "900 K": [0.00085, 0.0085, 0.085, 0.86]}}, "fermi_level_above_the_conduction_band_bottom_eV": {"300 K": [-0.15, -0.09, -0.03, 0.06], "600 K": [-0.35, -0.23, -0.11, 0.04], "900 K": [-0.56, -0.38, -0.2, 0.0]}, "conductivity_mass_in_electron_masses": {"300 K": [3.1, 3.1, 3.1, 3.4], "600 K": [3.6, 3.6, 3.7, 4.1], "900 K": [4.5, 4.5, 4.5, 5.1]}, "seebeck_mass_in_electron_masses": {"300 K": [4.3, 4.3, 4.2, 3.3], "600 K": [3.2, 3.2, 3.1, 2.7], "900 K": [2.6, 2.6, 2.5, 2.2]}, "highest_power_factor_over_relaxation_time_1e10_W_per_m_K2_s": {"300 K": 9.8, "600 K": 14, "900 K": 14}, "doping_at_that_power_factor_per_cm3": {"300 K": 4e+20, "600 K": 6e+20, "900 K": 7e+20}, "seebeck_coefficient_at_that_power_factor_microvolt_per_K": {"300 K": -176, "600 K": -186, "900 K": -195}, "gap_of_these_bands_eV": 2.04}, "structure": {"cell": {"a": 3.772, "b": 6.897, "c": 7.734, "alpha": 109.03, "beta": 99.26, "gamma": 95.76}, "sites": [["Cu", "2i", 0.1986, 0.443, 0.3728], ["C", "2i", 0.1148, 0.8262, 0.0098], ["C", "2i", 0.1887, 0.0068, 0.1643], ["N", "2i", 0.0746, 0.1826, 0.1561], ["H", "2i", 0.2102, 0.6857, 0.0181], ["H", "2i", 0.3403, 0.0117, 0.2976], ["Br", "2i", 0.2698, 0.3325, 0.6508]], "relaxed_in": "r²SCAN+rVV10", "starting_structure": "a measured one from the Crystallography Open Database"}, "ground_state": {"method": "r²SCAN+rVV10", "program": "dft", "energy_above_hull_meV_per_atom": 209, "magnetic_order": "none"}, "notes_on_the_results": {"notes": ["The bands are r²SCAN's, corrected by a fit to HSE06's own levels at 84 k-points. Near the edges the fit misses a point that is left out of it by about 30 meV, on average.", "The bands have a gap of 2.04 eV, against a gap of 1.03 eV in r²SCAN with spin–orbit coupling.", "Within 0.3 eV of their bottom, the conduction bands have minima at the zone-boundary point k = (0.5, −0.5, 0) (one valley). Here k is in the reciprocal axes of the conventional cell. Near the valence band's top the fit misses one of HSE06's own levels by 64 meV. Valleys with a barrier of under 15 meV between them count as one.", "The values without an axis are for grains of all orientations side by side. In so low a symmetry the axes are the conductivity's principal ones, which are found anew at each doping and temperature. It can conduct under 5% as well along the third as it does at best, so the coefficient there is of little use."]}, "run_times": {"this_property": ["r²SCAN single point (14 atoms, 54 k-points): 9 s on 4 vCPUs (AMD EPYC).", "r²SCAN single point (14 atoms, 240 k-points): 10 s on 16 vCPUs (AMD EPYC).", "r²SCAN single point with band energies, 2 runs (14 atoms, 54 k-points): 5 s (bands at 67 k-points) and 6 s (bands at 200 k-points) on 16 vCPUs (AMD EPYC).", "r²SCAN+SOC single point with band energies, 7 runs (14 atoms, 54 k-points): from 11 s (bands at 16 k-points) to 33 s (bands at 127 k-points) on 16 vCPUs (AMD EPYC), summing to 2.6 min.", "Gaussian-process model of a hybrid's correction to the bands, 5 runs: 2 to 5 s each on 4 vCPUs, summing to 18 s.", "HSE06+SOC single point with band energies, 4 runs (14 atoms, 30 k-points, light settings): from 67 s (bands at 16 k-points) to 85 s (bands at 20 k-points) on 16 vCPUs, summing to 5.0 min.", "BoltzTraP2, band interpolation and Boltzmann transport (14 atoms, 6 bands, 619 irreducible k-points): 9 s on 4 vCPUs (Intel Xeon).", "BoltzTraP2, band interpolation and search for valleys (14 atoms, 6 bands, 619 irreducible k-points): 8 s on 4 vCPUs (Intel Xeon).", "Together these used 2.2 vCPU-hours."]}}